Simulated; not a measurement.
{"formula": "Ca2N", "space_group": "R-3m", "property": "the elastic constants, and the bulk, shear and Young's moduli", "method": {"name": "small strains, starting from the crystal as relaxed in MS2", "program": "VASP 6.6.1", "run_in": "MS2", "as_run": ["VASP strained the relaxed crystal, in MS2."], "by_quantity": ["bulk modulus: MS2, Hill's mean"], "in_general": "The cell is strained slightly along each independent direction, its atoms are relaxed, and the elastic constants are read from the stresses, in the ground state's own method and magnetic order. The moduli are Hill's means for a dense polycrystal at 0 K. They say how a perfect crystal gives at first, and nothing of when it yields or breaks. Our DFT code, VASP or ABINIT gives the forces and stresses, and our own scripts fit the constants to them. Outside our DFT code they also relax the atoms, and they correct VASP's stress for its cutoff."}, "notes": ["VASP strained the relaxed crystal, in MS2."], "caution": "Some of these results are doubtful; see the notes after them.", "values": {"bulk_modulus_in_GPa": 36, "shear_modulus_in_GPa": 16, "Young's_modulus_in_GPa": 43}, "structure": {"cell": {"a": 3.592, "c": 19.21}, "sites": [["Ca", "6c", 0, 0, 0.2685], ["N", "3a", 0, 0, 0]], "relaxed_in": "MS2", "starting_structure": "a measured one from the Crystallography Open Database"}, "notes_on_the_results": {"notes": ["Elastic constants in GPa (atoms relaxed under strains of about 2%, x along a and y in the plane of a and b): C₁₁ = 108, C₁₂ = 29.0, C₁₃ = 5.7, C₃₃ = 56.3, C₄₄ = 3.7, C₁₄ = −1.4.", "A polycrystal, by Hill's mean: bulk modulus 36.5 GPa, shear modulus 16.5 GPa, Young's modulus 42.9 GPa, Poisson's ratio 0.30. The crystal is so anisotropic that the mean is only a rough guide, since Reuss's and Voigt's bounds put the shear modulus between 8.0 and 24.9 GPa."]}, "run_times": {"this_calculation": ["The learned potential PET-OMat, finite-difference Hessian to precondition DFT's relaxation, 4 runs (3 atoms): 10 to 11 s each on 4 vCPUs (AMD EPYC), summing to 41 s.", "VASP, MS2 relaxation in a fixed cell for the elastic constants, 4 runs (3 atoms, 21×21×21 k-mesh): from 26 min (3 steps) to 97 min (4 steps) on 32 vCPUs, summing to 3.3 h.", "Together these used 106 vCPU-hours."]}}